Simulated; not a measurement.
{"material": "amorphous Sr₀.₈Ta₀.₂O₁.₁₁N₀.₁₂ on Si", "family": "amorphous insulators on silicon, germanium and other cubic channels", "design": {"channel": "Si", "host": "Sr", "guest": "Ta", "share": 0.2, "nitrogen": 0.1}, "what": "one periodic stack of amorphous Sr₀.₈Ta₀.₂O₁.₁₁N₀.₁₂ and Si(001), with two interfaces", "formula": "Sr40Ta10N8O69Si88", "method": "A stack is periodic, with two abrupt interfaces on Si(001), and has no native oxide, interlayer, hydrogen or fixed charge. The insulator has just enough extra anions to take the electrons of the faces' cut bonds. The insulator was melted and quenched between the faces by the learned potential PET-MAD, with every mass set to 25 u, under restraints that keep the channel whole, its back bonds free of anions, the anions apart and the film unpolarised. Then r²SCAN relaxed it for up to about eight steps at one k-point, with the channel's inner planes held, and lined up the two sides by the potentials at their atoms. The insulator's edges are medians over 6 cells of the glass alone, which PET-MAD quenched and r²SCAN relaxed. They are from PBE0 with 1/ε∞ of exact exchange, in one snapshot of PET-MAD's zero-point and 300 K vibrations. The channel's edges are HSE06's at r²SCAN's lattice, with the valence edge raised as spin–orbit coupling raises r²SCAN's. The code is our DFT code, but for the channel's lattice and spin–orbit shift and the glass's ε∞, which are VASP's.", "check_against_measurements": {"summary": "This method failed its check, against internal photoemission from one group on 12 channels and photoemission from seven groups on silicon. Between channels, a change in the insulator's conduction edge over the channel's valence edge was 0.68 eV off (root mean square), where 0.5 was allowed and predicting no change gives 0.70. A change of insulator was 0.69 eV off for electrons, against 0.64, and 0.87 for holes, against 0.92. Without silica, both were about twice as far off as predicting no change. Against internal photoemission, the conduction edges of insulators other than silica lay 0.5 eV too low on silicon, on average, and 0.5 eV too high on germanium. Barriers for holes were 0.7 eV too high on average, and Al₂O₃'s and HfO₂'s on silicon 0.9 to 2.3 eV too high. Nine of the alloy channels weren't compared, SiGe among them. The channel's gap, which the barrier for electrons subtracts, is unchecked, as are the density, the permittivity and the bonds.", "properties": {}}, "caveats": ["The potential feels no long-range field, and it sets where the ions near the interface end up, and so the interface's dipole. Melting eight pairs again in r²SCAN moved their mean barriers by up to 0.7 eV, and the standard errors leave that out.", "A stack has a gap if r²SCAN gives it over 0.3 eV at its one k-point. The others are averaged in, and the mean is unsound if they are the majority.", "By our own rule, a cell is partly crystallised if its cations' strongest Bragg peak is over half a perfect crystal's. Glassy ones have 0.15 to 0.4 of it, and some lie between.", "The hybrid's gaps of these glasses can miss those of real films by about 2 eV either way. Silica's is 9.9 eV against a measured 8.9 (Afanas'ev and Stesmans, 2000)."], "this_stack": {"electron_barrier_ev": 0.55, "hole_barrier_ev": 2.896, "r2scan_gap_at_one_k_point_ev": 1.066}, "mean_of_all_stacks": {"electron_barrier_ev": 1.188, "hole_barrier_ev": 2.258, "percent_with_a_gap": 70.0}, "partly_crystallised": false, "strongest_bragg_peak_of_the_cations": 0.272, "mean_atom_of_the_channel_faces": {"bonds_to_insulator_anions": 2.0, "bonds_to_insulator_cations": 0.0, "bonds_along_the_face": 0.0, "share_with_under_four_bonds": 0.0}, "largest_force_left_ev_angstrom": 0.111, "quench_ps": 13.8, "structure_from_learned_potential": {"lattice_angstrom": [[10.88, 0.0, 0.0], [0.0, 10.88, 0.0], [0.0, 0.0, 35.479]], "sites_fractional": [["Si", 0.9708, 0.9789, 0.3866], ["Si", 0.2742, 0.2691, 0.3799], ["Si", 0.0048, 0.5303, 0.383], ["Si", 0.2124, 0.7382, 0.3842], ["Si", 0.519, 0.0236, 0.3852], ["Si", 0.7341, 0.2224, 0.3881], ["Si", 0.4826, 0.4786, 0.3814], ["Si", 0.768, 0.778, 0.3901], ["Si", 0.1181, 0.3781, 0.3466], ["Si", 0.3784, 0.1229, 0.3438], ["Si", 0.1155, 0.8809, 0.3451], ["Si", 0.3691, 0.6294, 0.3467], ["Si", 0.6329, 0.3717, 0.3469], ["Si", 0.8696, 0.1193, 0.3463], ["Si", 0.6272, 0.8781, 0.3479], ["Si", 0.8639, 0.6356, 0.3458], ["Si", 0.9965, 0.2479, 0.3082], ["Si", 0.2487, 0.9986, 0.307], ["Si", 0.9969, 0.7507, 0.3067], ["Si", 0.2479, 0.5005, 0.3073], ["Si", 0.5038, 0.2516, 0.3067], ["Si", 0.7478, 0.9981, 0.3067], ["Si", 0.5003, 0.7522, 0.3087], ["Si", 0.7503, 0.5005, 0.3075], ["Si", 0.125, 0.125, 0.2683], ["Si", 0.375, 0.375, 0.2683], ["Si", 0.125, 0.625, 0.2683], ["Si", 0.375, 0.875, 0.2683], ["Si", 0.625, 0.125, 0.2683], ["Si", 0.875, 0.375, 0.2683], ["Si", 0.625, 0.625, 0.2683], ["Si", 0.875, 0.875, 0.2683], ["Si", 0.0, 0.0, 0.23], ["Si", 0.25, 0.25, 0.23], ["Si", 0.0, 0.5, 0.23], ["Si", 0.25, 0.75, 0.23], ["Si", 0.5, 0.0, 0.23], ["Si", 0.75, 0.25, 0.23], ["Si", 0.5, 0.5, 0.23], ["Si", 0.75, 0.75, 0.23], ["Si", 0.125, 0.375, 0.1917], ["Si", 0.375, 0.125, 0.1917], ["Si", 0.125, 0.875, 0.1917], ["Si", 0.375, 0.625, 0.1917], ["Si", 0.625, 0.375, 0.1917], ["Si", 0.875, 0.125, 0.1917], ["Si", 0.625, 0.875, 0.1917], ["Si", 0.875, 0.625, 0.1917], ["Si", 0.0, 0.25, 0.1533], ["Si", 0.25, 0.0, 0.1533], ["Si", 0.0, 0.75, 0.1533], ["Si", 0.25, 0.5, 0.1533], ["Si", 0.5, 0.25, 0.1533], ["Si", 0.75, 0.0, 0.1533], ["Si", 0.5, 0.75, 0.1533], ["Si", 0.75, 0.5, 0.1533], ["Si", 0.125, 0.125, 0.115], ["Si", 0.375, 0.375, 0.115], ["Si", 0.125, 0.625, 0.115], ["Si", 0.375, 0.875, 0.115], ["Si", 0.625, 0.125, 0.115], ["Si", 0.875, 0.375, 0.115], ["Si", 0.625, 0.625, 0.115], ["Si", 0.875, 0.875, 0.115], ["Si", 0.9985, 0.0039, 0.0773], ["Si", 0.2443, 0.2538, 0.0759], ["Si", 0.0011, 0.5011, 0.0745], ["Si", 0.2531, 0.7432, 0.0774], ["Si", 0.5011, 0.0018, 0.0767], ["Si", 0.7482, 0.2492, 0.0768], ["Si", 0.5013, 0.4984, 0.0763], ["Si", 0.7507, 0.7495, 0.0759], ["Si", 0.1262, 0.3788, 0.0342], ["Si", 0.3728, 0.1275, 0.0394], ["Si", 0.1236, 0.8702, 0.0425], ["Si", 0.3762, 0.6196, 0.0374], ["Si", 0.623, 0.3701, 0.0376], ["Si", 0.8751, 0.1302, 0.0381], ["Si", 0.6286, 0.8797, 0.0381], ["Si", 0.8705, 0.6232, 0.0355], ["Si", 0.9708, 0.2749, 0.9974], ["Si", 0.2662, 0.9747, 0.0058], ["Si", 0.9843, 0.774, 0.0015], ["Si", 0.2763, 0.4836, 0.9932], ["Si", 0.4819, 0.2602, 0.9987], ["Si", 0.7718, 0.9868, 0.9993], ["Si", 0.4883, 0.7659, 0.0026], ["Si", 0.7581, 0.4774, 0.9982], ["O", 0.2516, 0.793, 0.4246], ["O", 0.5425, 0.8699, 0.5593], ["N", 0.2142, 0.1669, 0.882], ["O", 0.4408, 0.149, 0.7383], ["O", 0.0216, 0.7067, 0.668], ["Ta", 0.0455, 0.3392, 0.7616], ["Sr", 0.0122, 0.9497, 0.7926], ["Sr", 0.3004, 0.4641, 0.8864], ["O", 0.8266, 0.4765, 0.6606], ["O", 0.8836, 0.1086, 0.5543], ["O", 0.3769, 0.3654, 0.9874], ["O", 0.1794, 0.3565, 0.7931], ["Sr", 0.4046, 0.2913, 0.7875], ["Sr", 0.2384, 0.2182, 0.9482], ["O", 0.3227, 0.6129, 0.565], ["Ta", 0.2168, 0.0005, 0.8653], ["O", 0.4675, 0.7778, 0.7788], ["Sr", 0.5825, 0.0525, 0.6867], ["N", 0.7394, 0.2861, 0.6017], ["O", 0.5645, 0.6107, 0.5666], ["O", 0.7476, 0.2245, 0.691], ["O", 0.0194, 0.2048, 0.9594], ["O", 0.8628, 0.872, 0.5033], ["Ta", 0.9125, 0.588, 0.7744], ["O", 0.8052, 0.6416, 0.9043], ["O", 0.2498, 0.7876, 0.7177], ["O", 0.246, 0.4101, 0.6349], ["O", 0.0777, 0.4781, 0.8824], ["O", 0.2106, 0.0038, 0.9643], ["O", 0.7973, 0.9635, 0.8105], ["Sr", 0.9574, 0.1196, 0.6971], ["Sr", 0.0561, 0.4657, 0.6687], ["Sr", 0.8185, 0.8329, 0.8639], ["Sr", 0.6893, 0.8141, 0.7724], ["O", 0.6329, 0.8476, 0.7099], ["Sr", 0.2191, 0.1446, 0.6264], ["Ta", 0.101, 0.8333, 0.6932], ["O", 0.6484, 0.9376, 0.6254], ["Sr", 0.7698, 0.1844, 0.8098], ["O", 0.7786, 0.7399, 0.5897], ["O", 0.2817, 0.6215, 0.8417], ["Sr", 0.6781, 0.7666, 0.5043], ["O", 0.0807, 0.1712, 0.4922], ["Sr", 0.0783, 0.6743, 0.8546], ["Ta", 0.4453, 0.5589, 0.5257], ["O", 0.5718, 0.4549, 0.5054], ["Sr", 0.7294, 0.4848, 0.4485], ["O", 0.0459, 0.5129, 0.7389], ["Sr", 0.0002, 0.9907, 0.9391], ["O", 0.548, 0.702, 0.6422], ["N", 0.2311, 0.5312, 0.9512], ["Sr", 0.7314, 0.4679, 0.847], ["Sr", 0.7611, 0.5075, 0.5558], ["O", 0.5443, 0.5593, 0.8874], ["Sr", 0.5252, 0.0915, 0.5878], ["N", 0.8654, 0.3777, 0.9813], ["Sr", 0.8887, 0.0657, 0.4801], ["Ta", 0.6179, 0.7897, 0.6007], ["O", 0.8819, 0.8833, 0.9921], ["Sr", 0.4333, 0.5263, 0.6201], ["O", 0.569, 0.4103, 0.6652], ["O", 0.5209, 0.5156, 0.4238], ["O", 0.1247, 0.2144, 0.5684], ["O", 0.1121, 0.6304, 0.3949], ["Sr", 0.0308, 0.2916, 0.8566], ["O", 0.7969, 0.2612, 0.4279], ["O", 0.3796, 0.3719, 0.3897], ["Sr", 0.2648, 0.7608, 0.9422], ["Sr", 0.935, 0.8969, 0.5633], ["O", 0.8102, 0.2715, 0.8722], ["Sr", 0.2437, 0.0135, 0.4426], ["O", 0.4463, 0.7015, 0.496], ["O", 0.1358, 0.9408, 0.5242], ["O", 0.4222, 0.4769, 0.7397], ["O", 0.6842, 0.5259, 0.9608], ["Ta", 0.9109, 0.243, 0.5868], ["Sr", 0.6461, 0.4242, 0.7414], ["O", 0.1253, 0.9688, 0.6628], ["O", 0.7443, 0.0323, 0.9562], ["Sr", 0.1745, 0.434, 0.5652], ["O", 0.2351, 0.997, 0.8118], ["Sr", 0.3562, 0.9556, 0.7582], ["O", 0.9486, 0.4925, 0.4236], ["O", 0.045, 0.7527, 0.9601], ["O", 0.6225, 0.8082, 0.8916], ["O", 0.0441, 0.7006, 0.7886], ["O", 0.9853, 0.9024, 0.7253], ["Sr", 0.9909, 0.5354, 0.9402], ["Sr", 0.4136, 0.3144, 0.4661], ["Sr", 0.9553, 0.718, 0.4611], ["O", 0.459, 0.9644, 0.4222], ["O", 0.3217, 0.4421, 0.5116], ["N", 0.0605, 0.9191, 0.873], ["O", 0.0307, 0.0579, 0.4209], ["Sr", 0.0317, 0.2836, 0.4353], ["O", 0.7841, 0.618, 0.7388], ["Sr", 0.4691, 0.7006, 0.7116], ["O", 0.9787, 0.2112, 0.6344], ["Sr", 0.3264, 0.8345, 0.545], ["Ta", 0.192, 0.1064, 0.5303], ["O", 0.6164, 0.1321, 0.399], ["Sr", 0.7355, 0.2519, 0.9348], ["Sr", 0.4705, 0.7379, 0.428], ["O", 0.9745, 0.1785, 0.7717], ["O", 0.8173, 0.5987, 0.4984], ["O", 0.2424, 0.227, 0.4225], ["Sr", 0.3679, 0.3093, 0.6907], ["O", 0.7043, 0.7151, 0.4273], ["N", 0.9021, 0.4191, 0.7911], ["Sr", 0.2509, 0.5985, 0.7728], ["O", 0.3449, 0.9034, 0.8897], ["O", 0.953, 0.4004, 0.5694], ["Sr", 0.4505, 0.7519, 0.8461], ["O", 0.3782, 0.8765, 0.9936], ["Ta", 0.6363, 0.6539, 0.9211], ["Sr", 0.5264, 0.9602, 0.9341], ["O", 0.4355, 0.1501, 0.6454], ["O", 0.815, 0.6592, 0.8156], ["O", 0.3311, 0.1294, 0.4991], ["N", 0.5285, 0.7358, 0.9582], ["O", 0.5171, 0.1928, 0.9593], ["O", 0.6127, 0.3413, 0.8015], ["N", 0.8811, 0.87, 0.4061], ["Sr", 0.7859, 0.7102, 0.6757], ["O", 0.306, 0.0427, 0.5717], ["Ta", 0.7223, 0.3439, 0.6528], ["O", 0.0969, 0.2886, 0.7119]]}, "structure_after_r2scan": {"lattice_angstrom": [[10.88, 0.0, 0.0], [0.0, 10.88, 0.0], [0.0, 0.0, 35.479]], "sites_fractional": [["Si", 0.9715, 0.9787, 0.3851], ["Si", 0.2736, 0.2707, 0.3787], ["Si", 0.0073, 0.5287, 0.3815], ["Si", 0.214, 0.7363, 0.3832], ["Si", 0.5181, 0.0258, 0.3845], ["Si", 0.7327, 0.223, 0.3874], ["Si", 0.482, 0.4794, 0.3805], ["Si", 0.7683, 0.7784, 0.3889], ["Si", 0.1182, 0.3774, 0.3456], ["Si", 0.3772, 0.1239, 0.3433], ["Si", 0.1169, 0.88, 0.3448], ["Si", 0.3695, 0.6292, 0.3459], ["Si", 0.6328, 0.3733, 0.3466], ["Si", 0.8686, 0.12, 0.3459], ["Si", 0.6261, 0.8793, 0.3476], ["Si", 0.8651, 0.6354, 0.3454], ["Si", 0.9959, 0.2472, 0.3077], ["Si", 0.2488, 0.9984, 0.3066], ["Si", 0.9975, 0.7509, 0.3063], ["Si", 0.2481, 0.5002, 0.3069], ["Si", 0.5042, 0.2518, 0.3065], ["Si", 0.7477, 0.9983, 0.3064], ["Si", 0.5006, 0.7526, 0.3082], ["Si", 0.751, 0.501, 0.3071], ["Si", 0.125, 0.125, 0.2683], ["Si", 0.375, 0.375, 0.2683], ["Si", 0.125, 0.625, 0.2683], ["Si", 0.375, 0.875, 0.2683], ["Si", 0.625, 0.125, 0.2683], ["Si", 0.875, 0.375, 0.2683], ["Si", 0.625, 0.625, 0.2683], ["Si", 0.875, 0.875, 0.2683], ["Si", 0.0, 0.0, 0.23], ["Si", 0.25, 0.25, 0.23], ["Si", 0.0, 0.5, 0.23], ["Si", 0.25, 0.75, 0.23], ["Si", 0.5, 0.0, 0.23], ["Si", 0.75, 0.25, 0.23], ["Si", 0.5, 0.5, 0.23], ["Si", 0.75, 0.75, 0.23], ["Si", 0.125, 0.375, 0.1917], ["Si", 0.375, 0.125, 0.1917], ["Si", 0.125, 0.875, 0.1917], ["Si", 0.375, 0.625, 0.1917], ["Si", 0.625, 0.375, 0.1917], ["Si", 0.875, 0.125, 0.1917], ["Si", 0.625, 0.875, 0.1917], ["Si", 0.875, 0.625, 0.1917], ["Si", 0.0, 0.25, 0.1533], ["Si", 0.25, 0.0, 0.1533], ["Si", 0.0, 0.75, 0.1533], ["Si", 0.25, 0.5, 0.1533], ["Si", 0.5, 0.25, 0.1533], ["Si", 0.75, 0.0, 0.1533], ["Si", 0.5, 0.75, 0.1533], ["Si", 0.75, 0.5, 0.1533], ["Si", 0.125, 0.125, 0.115], ["Si", 0.375, 0.375, 0.115], ["Si", 0.125, 0.625, 0.115], ["Si", 0.375, 0.875, 0.115], ["Si", 0.625, 0.125, 0.115], ["Si", 0.875, 0.375, 0.115], ["Si", 0.625, 0.625, 0.115], ["Si", 0.875, 0.875, 0.115], ["Si", 0.0002, 0.0023, 0.0773], ["Si", 0.2461, 0.2524, 0.0759], ["Si", 0.0023, 0.4999, 0.0746], ["Si", 0.2545, 0.7421, 0.0773], ["Si", 0.5022, 0.0008, 0.0767], ["Si", 0.7493, 0.2485, 0.0766], ["Si", 0.5021, 0.4977, 0.0762], ["Si", 0.7523, 0.7489, 0.0759], ["Si", 0.129, 0.3779, 0.0342], ["Si", 0.3755, 0.127, 0.0392], ["Si", 0.1264, 0.8697, 0.0423], ["Si", 0.3782, 0.6192, 0.0369], ["Si", 0.6254, 0.3712, 0.0373], ["Si", 0.8781, 0.1293, 0.0382], ["Si", 0.6309, 0.8796, 0.0382], ["Si", 0.8727, 0.6228, 0.0356], ["Si", 0.975, 0.2726, 0.9974], ["Si", 0.2707, 0.9727, 0.0056], ["Si", 0.9867, 0.7729, 0.0016], ["Si", 0.2785, 0.4826, 0.9932], ["Si", 0.485, 0.2609, 0.9986], ["Si", 0.7755, 0.9859, 0.9995], ["Si", 0.4932, 0.7646, 0.0025], ["Si", 0.7628, 0.4768, 0.9979], ["O", 0.2534, 0.7915, 0.4237], ["O", 0.558, 0.8695, 0.5575], ["N", 0.2224, 0.162, 0.8815], ["O", 0.46, 0.144, 0.7375], ["O", 0.0395, 0.7039, 0.6657], ["Ta", 0.0663, 0.3346, 0.7606], ["Sr", 0.0242, 0.9458, 0.7913], ["Sr", 0.3079, 0.4631, 0.8875], ["O", 0.846, 0.4724, 0.6591], ["O", 0.8902, 0.1022, 0.5551], ["O", 0.3795, 0.3649, 0.9866], ["O", 0.2008, 0.3513, 0.7918], ["Sr", 0.4234, 0.2886, 0.7866], ["Sr", 0.2432, 0.2153, 0.9485], ["O", 0.3343, 0.6063, 0.5642], ["Ta", 0.2239, 0.9958, 0.865], ["O", 0.4777, 0.7709, 0.7773], ["Sr", 0.6009, 0.0445, 0.6855], ["N", 0.7511, 0.2864, 0.5989], ["O", 0.5752, 0.6141, 0.5637], ["O", 0.7652, 0.2172, 0.6894], ["O", 0.0241, 0.2038, 0.959], ["O", 0.8708, 0.8678, 0.5015], ["Ta", 0.9319, 0.5827, 0.7729], ["O", 0.8111, 0.6397, 0.9023], ["O", 0.2686, 0.794, 0.7131], ["O", 0.2636, 0.3986, 0.6318], ["O", 0.0839, 0.4768, 0.8814], ["O", 0.2143, 0.0017, 0.964], ["O", 0.8074, 0.9588, 0.8081], ["Sr", 0.975, 0.1195, 0.6957], ["Sr", 0.0738, 0.456, 0.6669], ["Sr", 0.8273, 0.8327, 0.8635], ["Sr", 0.7035, 0.8037, 0.7711], ["O", 0.652, 0.8374, 0.7081], ["Sr", 0.2367, 0.1466, 0.6246], ["Ta", 0.1174, 0.8342, 0.6894], ["O", 0.6618, 0.9303, 0.6242], ["Sr", 0.7861, 0.1829, 0.8083], ["O", 0.7926, 0.7318, 0.5906], ["O", 0.2919, 0.6176, 0.8408], ["Sr", 0.6846, 0.764, 0.5009], ["O", 0.0807, 0.161, 0.4921], ["Sr", 0.0869, 0.6719, 0.8528], ["Ta", 0.4509, 0.5581, 0.5233], ["O", 0.5748, 0.4466, 0.5061], ["Sr", 0.7316, 0.4825, 0.4458], ["O", 0.0634, 0.5051, 0.737], ["Sr", 0.0052, 0.9898, 0.9389], ["O", 0.5538, 0.6978, 0.6393], ["N", 0.2339, 0.5291, 0.9508], ["Sr", 0.748, 0.468, 0.8468], ["Sr", 0.7676, 0.5015, 0.5527], ["O", 0.5523, 0.559, 0.8859], ["Sr", 0.5448, 0.089, 0.5867], ["N", 0.8704, 0.3765, 0.9818], ["Sr", 0.8875, 0.0593, 0.4756], ["Ta", 0.6304, 0.7833, 0.5986], ["O", 0.8839, 0.8812, 0.9912], ["Sr", 0.4519, 0.5153, 0.6173], ["O", 0.5912, 0.4043, 0.6635], ["O", 0.5215, 0.516, 0.4231], ["O", 0.1286, 0.2091, 0.5677], ["O", 0.1137, 0.6287, 0.3945], ["Sr", 0.0413, 0.2887, 0.8562], ["O", 0.797, 0.259, 0.4275], ["O", 0.3793, 0.3726, 0.3896], ["Sr", 0.2672, 0.7567, 0.9431], ["Sr", 0.9445, 0.89, 0.5611], ["O", 0.8197, 0.2693, 0.8714], ["Sr", 0.2442, 0.0123, 0.4403], ["O", 0.4522, 0.701, 0.4942], ["O", 0.147, 0.9339, 0.5258], ["O", 0.4413, 0.4724, 0.7374], ["O", 0.6935, 0.5239, 0.9593], ["Ta", 0.9244, 0.2418, 0.5845], ["Sr", 0.663, 0.4197, 0.7392], ["O", 0.1324, 0.9678, 0.6577], ["O", 0.7466, 0.0317, 0.9563], ["Sr", 0.1837, 0.4299, 0.5626], ["O", 0.2464, 0.989, 0.8115], ["Sr", 0.3689, 0.9525, 0.7578], ["O", 0.9503, 0.4894, 0.4221], ["O", 0.0467, 0.7491, 0.9601], ["O", 0.63, 0.8082, 0.891], ["O", 0.064, 0.6954, 0.7857], ["O", 0.0062, 0.903, 0.7229], ["Sr", 0.9964, 0.5323, 0.9402], ["Sr", 0.4154, 0.313, 0.4632], ["Sr", 0.9598, 0.7144, 0.4573], ["O", 0.4594, 0.9659, 0.4218], ["O", 0.3239, 0.4467, 0.508], ["N", 0.066, 0.9163, 0.8717], ["O", 0.0318, 0.0569, 0.4198], ["Sr", 0.0325, 0.2816, 0.4347], ["O", 0.803, 0.6109, 0.7372], ["Sr", 0.4834, 0.6974, 0.7087], ["O", 0.9843, 0.2289, 0.6342], ["Sr", 0.34, 0.8344, 0.5455], ["Ta", 0.1972, 0.1015, 0.529], ["O", 0.6144, 0.1346, 0.3989], ["Sr", 0.7409, 0.2512, 0.9353], ["Sr", 0.4724, 0.7397, 0.4258], ["O", 0.9911, 0.175, 0.7695], ["O", 0.8217, 0.5961, 0.4961], ["O", 0.2414, 0.2266, 0.4213], ["Sr", 0.3885, 0.3024, 0.6897], ["O", 0.7064, 0.7143, 0.4266], ["N", 0.925, 0.4152, 0.7912], ["Sr", 0.2715, 0.5945, 0.7728], ["O", 0.3505, 0.8982, 0.8896], ["O", 0.9626, 0.3956, 0.5636], ["Sr", 0.4586, 0.7509, 0.8461], ["O", 0.3836, 0.8752, 0.9929], ["Ta", 0.6429, 0.6526, 0.9202], ["Sr", 0.5319, 0.9584, 0.9347], ["O", 0.4533, 0.1444, 0.6444], ["O", 0.8374, 0.6569, 0.814], ["O", 0.3312, 0.1305, 0.4967], ["N", 0.5355, 0.7325, 0.9579], ["O", 0.5223, 0.1948, 0.959], ["O", 0.6303, 0.3403, 0.7997], ["N", 0.8803, 0.8716, 0.4051], ["Sr", 0.8037, 0.7031, 0.673], ["O", 0.3216, 0.0474, 0.5695], ["Ta", 0.7447, 0.3378, 0.651], ["O", 0.1205, 0.2823, 0.7108]]}, "definitions": "The barrier for holes is the channel's valence edge less the insulator's, and that for electrons is the insulator's conduction edge less the channel's. By our own rule, the glass's valence edge passes over one filled level for every 20 anions, which in oxides usually puts it 0.2 to 0.7 eV under the highest, and with nitrogen can put it further. Its conduction edge passes over up to as many empty levels that are spread over fewer than ten atoms.", "run_times": ["r²SCAN and HSE06 on the channel's crystal in our DFT code (8 atoms): 26 s on 16 vCPUs (Intel Xeon).", "melt, quench and vibrations of the glass with PET-MAD, 6 runs (101 atoms): 1,513 to 2,271 s each on 4 vCPUs (AMD EPYC).", "r²SCAN relaxation of the glass in our DFT code, 6 runs (101 atoms): 267 to 800 s each on 16 vCPUs (AMD EPYC, Intel Xeon).", "levels of the glass in our DFT code, once with HSE06 and twice with dielectric-dependent PBE0, 6 runs (101 atoms): 280 to 465 s each on 16 vCPUs (AMD EPYC, Intel Xeon).", "melt and quench of the insulator on the channel with PET-MAD, 10 runs (215 atoms): 377 to 1,113 s each on 16 vCPUs (AMD EPYC, Intel Xeon).", "r²SCAN relaxation of the stack in our DFT code, 10 runs (215 atoms): 126 to 241 s each on 16 vCPUs (AMD EPYC, Intel Xeon)."]}